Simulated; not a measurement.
{"formula": "C16H12O4Sn", "space_group": "P-42_1c", "property": "Mössbauer parameters", "of": {"nucleus": "119Sn"}, "method": {"name": "r²SCAN+rVV10", "program": "dft", "known_error": "In our tests its isomer shifts missed 27 measured ones by 0.12 mm/s on average, and its splittings were typically a quarter off, and too large for tin(II)."}, "notes": ["The parameters are for atoms at rest. Velocities are for the γ ray of 23.87 keV. The splitting has the sign of eQVzz, for the excited level's tabulated quadrupole moment Q of −132 mb (Stone, IAEA, INDC(NDS)-0833, 2021).", "The isomer shift is against CaSnO₃ or SnO₂, from the density at the nucleus by a straight line that is fitted to the measured shifts of 27 sites. How well it ranks similar crystals hasn't been tested.", "Spin–orbit coupling is left out, which can move the gradients at and beside Sn. In our tests it moved some heavy elements' by next to nothing, and Bi's in Bi₂Se₃ by over half.", "The remaining notes are on the crystal's structure and ground state.", "In a crystal of molecules, the gap in r²SCAN+rVV10 was typically 35 to 45% narrower than by G₀W₀ in our tests."], "values": {"sites": {"Sn": {"isomer_shift_mm_per_s": 1.03, "quadrupole_splitting_mm_per_s": -0.13, "Vzz_1e21_V_per_m2": 1.52, "asymmetry": 0, "Vzz_axis": "along c"}}}, "structure": {"cell": {"a": 10.832, "c": 6.128}, "sites": [["Sn", "2a", 0, 0, 0], ["H", "8e", 0.1092, 0.4136, 0.34], ["H", "8e", 0.1048, 0.6369, 0.5664], ["H", "8e", 0.1433, 0.1829, 0.5986], ["C", "8e", 0.0181, 0.8405, 0.1985], ["C", "8e", 0.0451, 0.3377, 0.3319], ["C", "8e", 0.0608, 0.6907, 0.4402], ["C", "8e", 0.1015, 0.8059, 0.3538], ["O", "8e", 0.0727, 0.2481, 0.1846]], "relaxed_in": "r²SCAN+rVV10", "starting_structure": "a measured one from the Crystallography Open Database"}, "ground_state": {"method": "r²SCAN+rVV10", "program": "dft", "energy_above_hull_meV_per_atom": 417, "magnetic_order": "none"}, "notes_on_the_results": {"notes": ["By Löwdin's projections, Sn's valence shell holds 0.99 s and 1.89 p electrons, of which the p orbital along the axis of Vzz holds 0.63 electrons, and the two across it 0.63 each on average. These counts move charge from anions to cations, so they compare only between sites with like neighbours, and to about 0.03 electron. In our tests an imbalance of under 0.2 electron followed the gradient poorly. In a few test crystals an s electron was worth about +3.6 mm/s of shift, and a p electron −0.4."]}, "run_times": {"this_property": ["r²SCAN+rVV10 single point with electric field gradients (66 atoms, 54 k-points): 17 s on 16 vCPUs (Intel Xeon).", "r²SCAN+rVV10 single point (66 atoms, 54 k-points): 24 s on 16 vCPUs (Intel Xeon).", "Together these used 11 vCPU-minutes."]}}